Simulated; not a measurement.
{"formula": "LiTl2MnCl6", "space_group": "P-3m1", "property": "magnetic ordering temperature, exchange couplings and magnons", "method": {"name": "r²SCAN linear response, with a classical Monte Carlo", "program": "The DFT code and UppASD 6.0.2", "known_error": "For each of ten metals of 3d elements in our tests, it gave too high an ordering temperature, by a factor of up to two, and for SrFeO₃ by four."}, "notes": ["These values belong to the calculated collinear order, which may well not be the real one, and another order would have others.", "The spins are turned slightly, with all the electrons free to relax, and the energy is mapped on E = −Σ J e·e over pairs of unit vectors, so a positive J favours parallel spins.", "The response is on a k-mesh of 486 points, with 112 empty bands and a smearing of 0.1 eV.", "The response leaves out the U with which the crystal was relaxed.", "The model leaves out anisotropy, which can hold a collinear order against a small gain.", "The Curie–Weiss temperature is much rougher than an ordering temperature, and can have the wrong sign where couplings compete.", "A coupling's neighbours are the number of such pairs that an atom of its first site has, on average.", "The values leave out spin–orbit coupling.", "The remaining notes are on the crystal's structure and ground state.", "r²SCAN+U+rVV10 can choose the wrong magnetic order, or give one to a crystal that really has none."], "caution": "Some of these results are doubtful; see the notes after them.", "structure": {"cell": {"a": 6.796, "c": 5.948}, "sites": [["Li", "1a", 0, 0, 0], ["Tl", "2d", "1/3", "2/3", 0.2736], ["Mn", "1b", 0, 0, 0.5], ["Cl", "6i", 0.165, 0.835, 0.7363]], "relaxed_in": "r²SCAN+U+rVV10 (U = 1.7 eV on Mn)", "starting_structure": "a calculated one from the Alexandria database"}, "values": {"curie_temperature_K": null, "mean_field_temperature_K": null, "curie_weiss_temperature_K": 231, "model_keeps_the_order": false, "magnon_bandwidth_meV": null, "mean_spins_with_what_they_induce_μB": {"Mn": 3.99}, "chief_couplings": [{"pair": "Mn–Mn", "distance_Å": 5.95, "neighbours": 2, "J_meV": -0.25}, {"pair": "Mn–Mn", "distance_Å": 6.8, "neighbours": 6, "J_meV": 10.0}, {"pair": "Mn–Mn", "distance_Å": 9.03, "neighbours": 12, "J_meV": 0.02}]}, "ground_state": {"method": "r²SCAN+U+rVV10", "program": "dft", "energy_above_hull_meV_per_atom": 51, "magnetic_order": "ferromagnetic", "kind_of_order_is_decided_in_this_method": false}, "notes_on_the_results": {"notes": ["An oxide or a halide without a gap is often a false metal, whose couplings can be far from the real crystal's.", "In this calculation it is a metal.", "All of one atom's couplings add up to: Mn +59.8 meV. The model fades them out between 7 and 14 Å, and each sum is of the faded ones, though the chief couplings are given whole.", "Cooled in UppASD, the model ends in another collinear order, 0.30 meV per spin below this order. That gain is 1.0% of the cooled state's energy. In that state the Mn–Mn pairs at 5.95 Å that are parallel in this order have a mean cosine of −1.00, and the Mn–Mn pairs at 9.03 Å that are parallel in this order have a mean cosine of −1.00.", "In a classical Monte Carlo (UppASD) the cooled state orders at 126 K, against 233 K in mean field. Since that state isn't the collinear order that was calculated, neither of its temperatures is given as a value. In one direction its order has next to no stiffness, since its layers or chains are hardly coupled or since couplings cancel, and a lone layer or chain of such spins never quite orders. So the Monte Carlo's figure is only an estimate: the temperature at which the order spreads across the finite sample that was simulated, or across one of its layers. Whether and where the real crystal orders would depend on its anisotropy and on quantum fluctuations, which are left out.", "The remaining notes are on the crystal's structure and ground state.", "The magnetic order is undecided, since the lowest states are too close to rank with confidence.", "The Mn ions lie on a symmetry axis and, by a rough count from the net moment, may have their d level partly filled. Uniform strains that split it led to no clearly lower state, but no run started from a Jahn–Teller distortion that alternates from ion to ion. So r²SCAN+U+rVV10 could have missed a gap that needs such a distortion, or an order of the orbitals or charges.", "The crystal comes out as a metal with its U, which suits insulators: a U favours moments, and an order of charges or orbitals that would open a gap can be missed."]}, "run_times": {"this_property": ["r²SCAN single point (10 atoms, 80 k-points, spin-polarised, light settings): 22 s on 4 vCPUs (Intel Xeon).", "r²SCAN single point with exchange couplings (10 atoms, 486 k-points, spin-polarised): 6.8 min on 16 vCPUs (Intel Xeon).", "UppASD, classical Heisenberg Monte Carlo temperature scan with the model's ground state (1 spin and 29 couplings per cell, supercells of some thousands of spins): 33 s on 16 vCPUs (Intel Xeon).", "Together these used 2.0 vCPU-hours."]}}